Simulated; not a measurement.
{"formula": "K2Tl3OsO6", "space_group": "C2/m", "property": "band gap", "method": {"name": "HSE06, without phonons or spin–orbit coupling", "program": "dft", "known_error": "In our one test on a magnet of a 4d or 5d metal HSE06's gap was about 2 eV wider than the measured one, and in 44 magnetic insulators of 3d metals it missed by 0.7 eV on average."}, "notes": ["The least direct gap is taken within one spin.", "Spin–orbit coupling, which is left out, may narrow or close this gap.", "In our tests on 202 insulators with thallium, it took 0.15 eV off the gap in the median, and up to 1.0.", "HSE06's band edges were sought on its k-mesh, at points where the ground state's bands lie at or near their edges, and where its own levels pointed to a narrower gap. So a place that symmetry doesn't fix is usually taken from those bands, and is only rough.", "HSE06 with spin–orbit coupling isn't set up here for magnets.", "An atomic sphere holds only a third to three quarters of a 4d or 5d ion's spin.", "Coordinates of k are in the reciprocal axes of the conventional cell.", "The remaining notes are on the crystal's structure and ground state.", "Without a U, r²SCAN can turn an insulating oxide or halide with moments into a metal.", "The magnetic orders were compared without spin–orbit coupling, which is strong on Os, and can change which is lowest.", "r²SCAN can give a metal moments that are too large, or that the real one lacks, and can choose the wrong order."], "caution": "Some of these results are doubtful; see the notes after them.", "values": {"band_gap_eV": 0.19, "gap_type": "indirect", "valence_top_at": "zone-boundary point k = (0, 1, 0)", "conduction_bottom_at": "zone-boundary point k = (0.5, 0.5, 0)", "least_direct_gap_eV": 0.29, "least_direct_gap_at": "near k = (0.29, 1, 0.01)", "band_gap_with_spin_orbit_eV": null, "sizes_of_the_largest_moments_within_atomic_spheres_μB": {"Os": 0.42}}, "structure": {"cell": {"a": 6.355, "b": 11.257, "c": 6.104, "beta": 107.43}, "sites": [["K", "4g", 0, 0.17, 0], ["Tl", "2c", 0, 0, 0.5], ["Tl", "4h", 0, 0.3426, 0.5], ["Os", "2b", 0, 0.5, 0], ["O", "4i", 0.3262, 0, 0.2202], ["O", "8j", 0.1819, 0.3827, 0.1789]], "relaxed_in": "r²SCAN", "starting_structure": "a calculated one from the Alexandria database"}, "ground_state": {"method": "r²SCAN", "program": "dft", "energy_above_hull_meV_per_atom": 19, "band_gap_eV": 0.0, "band_gap_with_spin_orbit_eV": 0.0, "magnetic_order": "ferromagnetic"}, "notes_on_the_results": {"notes": ["Both edges belong to the majority spin.", "HSE06 can hold up moments and open a false gap in a compound of a 4d or 5d metal that is really a metal, as many ruthenates and molybdates are.", "The remaining notes are on the crystal's structure and ground state.", "The ground state's Fermi level lies about 0.5 eV above a gap of about 0.3 eV, with 1 electron between them for every 12 atoms."]}, "run_times": {"this_property": ["HSE06 single point with band energies, 7 runs (12 atoms, 80 k-points, spin-polarised): from 79 s (bands at 17 k-points) to 2.4 min (bands at 13 k-points) on 16 vCPUs (Intel Xeon), summing to 14 min.", "PBEsol+U single point, 5 runs (12 atoms, 18 k-points, spin-polarised): 7 to 18 s each on 4 vCPUs (Intel Xeon), summing to 52 s.", "PBEsol+U search for the lowest filling of the orbitals (12 atoms, 18 k-points, spin-polarised, light settings): 3.0 min on 4 vCPUs (Intel Xeon).", "Together these used 4.0 vCPU-hours."]}}